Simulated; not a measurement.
{"series": "Guests put into the same voids of amorphous W₃₉Si₂₃N₃₈, in which only the guest changes", "guest": "V", "host": "amorphous W₃₉Si₂₃N₃₈", "what": "One extra V atom, put in turn into each cell's roomiest void and the roomiest that lies 4.5 Å or more from that, and the lowest way that was found out of the place in which it comes to rest. That can be the site of a host atom, which it has pushed away. These are single hops, often uphill or with neighbours moving too, and not a path across the film.", "method": "Plane-wave PAW DFT in our DFT code, in neutral cells at the host's own lattice, with a Gaussian smearing of 0.1 eV and no vibrational terms. r²SCAN relaxed the atoms to about 0.025 eV/Å, and ran climbing-image elastic bands to 0.06, at the one k-point (¼, ¼, ¼) and without the program's default test that a top has only one unstable direction. Its energies are single points with a search for lower electronic states, on a shifted 2×2×2 mesh, with a smooth cutoff centred on 510 eV, and are extrapolated to no smearing. PBEsol and RPBE have the same structures, scaled to the host's volume in that functional, with no relaxation or search of their own, so a very low barrier can come out negative. They start from r²SCAN's state, or for a foreign guest from V to Ni afresh, with a moment on it.", "search": "The learned potential PET-MAD-S 1.6 let the guest fall, up to six times, to any lower state that it found within 2 Å or behind a barrier under 0.3 eV. It then pulled it in up to 16 directions until it rested in a well 2 Å or more away, and relaxed up to six of those paths. r²SCAN ran up to four of the lowest. From r²SCAN's start, another learned potential then made bands to up to 32 points around the guest, and r²SCAN ran up to three of the lowest. Where r²SCAN met a lower start, both searches proposed again from there, for up to six rounds in all. r²SCAN's lowest band from the last start that moves the guest 1.8 Å or more is given, with any that ends in a well preferred. In 2 of the voids a like guest's result pointed to a much lower path or site, so its path, or its whole structure with this guest in its place, was tried too, with more rounds from any lower start. ", "definitions": "The solution energy is the cell's with the guest, less the host's and that of an atom of the guest's element. Where the host relaxed to a lower state once the guest was taken out, that state is the reference (host_settled_by_eV). The barrier is the path's top over its start, and the top over the element is the sum of those two. Any settling of the glass along the path counts in its top and end. An element's reference is its crystal, relaxed in each functional: body-centred cubic V. A rate is (kT/h) exp(−barrier/kT), with that prefactor assumed, for a guest that is already at the start. It ignores the hop back, and so is no rate of diffusion. Neighbours lie within 0.45 Å of the sum of the two covalent radii. Charges and volumes are Bader's, and are null where the program warned of unstable basins at or beside the guest, and for Be, whose charges proved erratic. Moments are Hirshfeld's, and in a host that is otherwise no magnet a small one on the cell alone may be an artefact. atoms_near lists those within 3.6 Å of the guest, by their x, y and z from it in Å. band is at the one k-point, and gives each image's distance of the guest from its start in Å, and its energy in eV. Of the other bands, an unfinished one was usually stopped as too high, so its top is no saddle, and one to no well ends under 0.05 eV below its top. band's_warnings are the program's own codes. estimated_change_at_a_relaxed_volume_eV comes from the pressures and the bulk modulus, and isn't included in any value.", "lab_check": "This missed its check. It rests on three loose measurements of Cu's activation energy, with a mark of 25% on average. The last probably includes the energy of solution, and our mean top over the element is 58% under it. We found no value that we could use for amorphous Ta–N, Ta–Si–N, Ti–Si–N, W–N or a carbide. In 32 scored cases in metallic glasses the same barrier was on average 53% off, and too low in all. So these single hops' barriers and rates shouldn't be taken for those of long-range diffusion. No solution energy was checked.", "known_errors": "Sites differ, so in nitrides and carbides a case's mean solution energy has a standard error of about 0.24 eV (34% of its typical size), and its mean barrier one of 0.23 eV (18%). In other hosts those are 0.16 eV (26%) and 0.18 eV (16%). A missed path leaves a barrier too high, and a missed site leaves a solution energy too high and usually its barrier too low. A settling of the glass that no run exposed counts as binding, and leaves a solution energy too low. The later rounds of the search lowered the first round's top by over 0.1 eV in 161 of 791 voids. In 5% of hops the motion across the top is chiefly the host's, so the barrier of the guest's own step may differ. In 15 cases, a search twice as hard from another seed moved 90 solution energies by a mean of 0.24 eV (31% of their mean size): 22 down and 14 up by over 0.1 eV, and at worst by 2.0. It moved 88 barriers by a mean of 0.29 eV (22% of their mean size): 22 down and 24 up by over 0.1 eV, and at worst by 2.5. It moved those 15 cases' mean barriers by a mean of 0.16 eV (12% of their mean size). Going from the one k-point to the mesh moved 1309 barriers of voids and vacancies by a mean of 0.05 eV (5% of their mean size), and a 3×3×3 mesh then moved 16 voids' barriers by a mean of 0.02 eV (1% of their mean size). VASP's r²SCAN, on the same structures, differed from 23 barriers by a mean of 0.005 eV (0.5% of their mean size). The test of a top's order left 13 voids' barriers unchanged, 12 of them in metallic glasses. Three more, in trial cells of nitrides, gave no comparison, as the repeat found a lower start. No larger cell was tried.", "the_host": {"cells": "3 periodic cells with no surface, chosen from four or five for a low energy and no strong Bragg peak, though so small a cell can be partly ordered or demixed. Learned potentials quenched them from the melt (NEP89, under 1 GPa, at about 7 and 30 K/ps), with springs to keep hot anions from pairing. The learned PET-MAD-S 1.6 annealed each briefly and kept whichever of 330 or more local disturbances, swaps of unlike atoms among them, lowered it, and r²SCAN relaxed it to about zero stress. Such a glass can still settle further, and a deposited film can be more porous, less pure or crystalline.", "atoms_in_a_cell": {"N": 43, "Si": 26, "W": 43}, "in_r²SCAN_without_spin": {"density_g_cm3": 10.99, "one_cell's_rough_bulk_modulus_GPa": 190, "states_at_the_Fermi_level_per_eV_and_atom": 0.27, "mean_Bader_charges_e": {"N": -1.89, "Si": 1.61, "W": 0.91}}}, "over_the_voids": {"solution_energy_eV": {"count": 6, "mean": {"PBEsol": -1.29, "RPBE": -0.88}, "r²SCAN's_range": [-2.61], "r²SCAN's_standard_error": 0.34, "methods'_agreement_beyond_0.05_eV": {"on_each_member's_sign": {"agree": 5, "disagree": 1}, "on_each_pair's_order": {"agree": 14, "disagree": 0, "too_close_to_tell": 1}}}, "barrier_eV": {"count": 6, "mean": {"r²SCAN": 1.78, "PBEsol": 1.9, "RPBE": 1.71}, "r²SCAN's_range": [3.29], "methods'_agreement_beyond_0.05_eV": {"on_each_member's_sign": {"agree": 6, "disagree": 0}, "on_each_pair's_order": {"agree": 13, "disagree": 0, "too_close_to_tell": 2}}}, "top_over_the_element_eV": {"count": 6, "mean": {"r²SCAN": 0.5, "PBEsol": 0.6, "RPBE": 0.83}, "r²SCAN's_range": [0.06, 0.84], "r²SCAN's_standard_error": 0.11, "methods'_agreement_beyond_0.05_eV": {"on_each_member's_sign": {"agree": 6, "disagree": 0}, "on_each_pair's_order": {"agree": 6, "disagree": 3, "too_close_to_tell": 6}}}}, "voids": [{"cell": 1, "doubts": ["Some of these results are doubtful; see the notes after them."], "barrier_eV": {"PBEsol": 0.66, "RPBE": 0.6}, "end_over_start_eV": {"r²SCAN": -0.08, "PBEsol": 0.55, "RPBE": 0.17}, "log10_of_the_hop's_rate_per_s": {"100 °C": {"r²SCAN": 7.8, "PBEsol": 4.0, "RPBE": 4.8, "spread": 3.8}, "400 °C": {"r²SCAN": 10.3, "PBEsol": 8.2, "RPBE": 8.7, "spread": 2.1}}, "host_settled_by_eV": {"r²SCAN": 0.93}, "in_r²SCAN": {"start's_distance_from_the_void_Å": 1.3, "at_the_start": {"neighbours": {"N": {"count": 3, "shortest_Å": 1.96, "mean_Å": 2.18}, "Si": {"count": 3, "shortest_Å": 2.42, "mean_Å": 2.77}, "W": {"count": 6, "shortest_Å": 2.83, "mean_Å": 2.98}}, "charge_e": 1.17, "volume_Å³": 11.4, "moment_μB": 1.8, "cell's_moment_μB": 2.2, "moment's_size_in_each_method_μB": {"r²SCAN": 1.8, "PBEsol": 1.2, "RPBE": 1.5}, "atoms_near": "N 0.88 -0.14 1.75; N -0.94 -1.33 -1.32; Si -2.25 0.03 -0.91; N 1.69 1.83 0.03; Si 2.19 0.97 1.51; W -0.74 0.86 2.60; W 1.05 -2.42 -1.07; W -1.76 -2.23 0.55; W -1.87 2.30 0.11; Si 0.37 2.99 0.54; W 0.68 -2.39 1.85; W -2.91 -0.21 1.45; N 2.20 -2.42 0.54; Si 2.34 1.74 -1.66; N 1.03 1.56 -2.87; N 3.14 0.16 -1.47; Si -0.89 -1.64 -3.05"}, "host_atoms_displaced_over_1_Å_at_the_start": {"W": 2}, "rise_in_the_cell's_pressure_on_insertion_GPa": 1.13, "estimated_change_at_a_relaxed_volume_eV": {"solution_energy": -0.07, "barrier": 0.03}, "at_the_top": {"neighbours": {"N": {"count": 4, "shortest_Å": 2.05, "mean_Å": 2.24}, "Si": {"count": 4, "shortest_Å": 2.59, "mean_Å": 2.83}, "W": {"count": 4, "shortest_Å": 2.93, "mean_Å": 3.15}}, "charge_e": 1.36, "volume_Å³": 10.9, "moment_μB": 2.1, "cell's_moment_μB": 2.3, "moment's_size_in_each_method_μB": {"r²SCAN": 2.1, "PBEsol": 1.6, "RPBE": 1.9}}, "moving_most_across_the_top": "Si, 2.9 Å from the guest", "at_the_end": {"neighbours": {"N": {"count": 4, "shortest_Å": 1.93, "mean_Å": 2.06}, "Si": {"count": 4, "shortest_Å": 2.54, "mean_Å": 2.86}, "W": {"count": 2, "shortest_Å": 2.77, "mean_Å": 3.18}}, "charge_e": 1.56, "volume_Å³": 10.6, "moment_μB": 1.9, "cell's_moment_μB": 2.1, "moment's_size_in_each_method_μB": {"r²SCAN": 1.9, "PBEsol": 1.7, "RPBE": 1.8}}, "jump_Å": 2.75, "neighbours_left_behind": 11, "other_atoms_that_moved_over_1_Å": ["Si 1.2"], "band": [[0.0, 0.0], [0.2, 0.08], [0.8, 0.12], [1.0, 0.4], [1.1, -0.09], [1.4, -0.36], [1.4, -0.32], [1.5, -0.36], [2.2, -0.17], [2.8, -0.09]], "band's_warnings": ["neb_end_point"], "other_bands'_tops_eV": ["1.16", "1.16", "1.15 (unfinished)", "2.00 (unfinished)", "2.37 (unfinished)", "2.87 (unfinished)"], "moved_with_spin": true, "rise_in_the_cell's_pressure_from_start_to_top_GPa": -0.45}, "notes_on_the_results": {"doubts": ["The host settled by 0.9 eV around this guest, so its cell is no longer quite the one that other guests met."]}}, {"cell": 1, "doubts": ["Some of these results are doubtful; see the notes after them."], "solution_energy_eV": {"r²SCAN": -2.61, "PBEsol": -2.57, "RPBE": -2.04}, "barrier_eV": {"r²SCAN": 3.29, "PBEsol": 3.28, "RPBE": 2.87}, "top_over_the_element_eV": {"r²SCAN": 0.68, "PBEsol": 0.71, "RPBE": 0.84}, "end_over_start_eV": {"r²SCAN": 2.96, "PBEsol": 2.87, "RPBE": 2.51}, "log10_of_the_hop's_rate_per_s": {"100 °C": {"r²SCAN": -31.5, "PBEsol": -31.4, "RPBE": -25.9, "spread": 5.6}, "400 °C": {"r²SCAN": -11.5, "PBEsol": -11.4, "RPBE": -8.4, "spread": 3.1}}, "host_settled_by_eV": {"r²SCAN": 0.89}, "in_r²SCAN": {"start's_distance_from_the_void_Å": 1.7, "at_the_start": {"neighbours": {"N": {"count": 3, "shortest_Å": 1.85, "mean_Å": 1.9}, "Si": {"count": 2, "shortest_Å": 2.51, "mean_Å": 2.7}, "W": {"count": 3, "shortest_Å": 2.66, "mean_Å": 2.97}}, "charge_e": 1.52, "volume_Å³": 10.0, "moment_μB": 1.0, "cell's_moment_μB": 1.3, "moment's_size_in_each_method_μB": {"r²SCAN": 1.0, "PBEsol": 0.2, "RPBE": 0.7}, "atoms_near": "N -1.31 -1.30 -0.16; N 1.18 0.84 1.19; N -0.69 1.81 -0.34; Si 1.27 -0.45 -2.11; W 1.45 2.18 -0.43; Si -2.00 -1.58 1.39; N -1.45 -0.36 2.56; W -0.44 1.79 -2.40; Si -2.25 2.16 0.25; W -1.55 -1.81 -2.17; N 0.88 -3.10 0.45; Si 1.03 2.12 2.31; N -1.67 0.27 -2.86; Si 2.20 -2.45 1.30; N 3.19 -1.66 0.06"}, "host_atoms_displaced_over_1_Å_at_the_start": {"N": 3, "Si": 1}, "rise_in_the_cell's_pressure_on_insertion_GPa": 0.24, "estimated_change_at_a_relaxed_volume_eV": {"solution_energy": -0.03, "barrier": -0.35}, "at_the_top": {"neighbours": {"N": {"count": 2, "shortest_Å": 1.89, "mean_Å": 1.89}, "Si": {"count": 4, "shortest_Å": 2.49, "mean_Å": 2.8}, "W": {"count": 4, "shortest_Å": 2.5, "mean_Å": 2.81}}, "charge_e": 1.31, "volume_Å³": 10.1, "moment_μB": 0.7, "cell's_moment_μB": 1.1, "moment's_size_in_each_method_μB": {"r²SCAN": 0.7, "PBEsol": 0.0, "RPBE": 0.3}, "atoms_near": "N -1.54 0.88 0.65; N 0.59 -0.88 1.57; Si 1.02 1.93 -1.21; W -2.01 0.60 -1.36; Si 1.00 -2.25 -1.07; W 2.62 -0.28 -0.97; W 0.63 -0.14 -2.78; Si 1.82 -0.07 2.39; Si -0.53 -1.75 2.42; N 2.71 0.81 1.14; W -1.45 -2.07 -1.73; Si -2.24 0.86 2.24; N -1.71 -0.61 2.98"}, "moving_most_across_the_top": "W, 4.4 Å from the guest", "at_the_end": {"neighbours": {"N": {"count": 2, "shortest_Å": 1.89, "mean_Å": 1.89}, "Si": {"count": 4, "shortest_Å": 2.54, "mean_Å": 2.82}, "W": {"count": 4, "shortest_Å": 2.49, "mean_Å": 2.77}}, "charge_e": 1.3, "volume_Å³": 10.0, "moment_μB": 0.7, "cell's_moment_μB": 0.9, "moment's_size_in_each_method_μB": {"r²SCAN": 0.7, "PBEsol": 0.0, "RPBE": 0.0}}, "jump_Å": 2.64, "neighbours_left_behind": 5, "other_atoms_that_moved_over_1_Å": ["Si 1.4"], "band": [[0.0, 0.0], [0.6, 0.57], [1.0, 0.62], [1.4, 1.27], [1.8, 2.02], [2.1, 2.9], [2.3, 3.17], [2.6, 3.22], [2.6, 3.3], [2.6, 2.98]], "other_bands'_tops_eV": ["3.35", "3.99", "3.25 (to no well)", "3.74 (unfinished)", "3.85 (unfinished)"], "proposed_paths_that_gave_no_band": 1, "moved_with_spin": true, "rise_in_the_cell's_pressure_from_start_to_top_GPa": 2.05}, "notes_on_the_results": {"doubts": ["The motion across the top is chiefly that of other atoms, so the barrier of the hopping atom's own step may differ.", "The host settled by 0.9 eV around this guest, so its cell is no longer quite the one that other guests met."]}}, {"cell": 2, "solution_energy_eV": {"r²SCAN": -1.0, "PBEsol": -0.89, "RPBE": -0.54}, "barrier_eV": {"r²SCAN": 1.84, "PBEsol": 2.01, "RPBE": 1.74}, "top_over_the_element_eV": {"r²SCAN": 0.84, "PBEsol": 1.12, "RPBE": 1.2}, "end_over_start_eV": {"r²SCAN": 1.69, "PBEsol": 1.64, "RPBE": 1.45}, "log10_of_the_hop's_rate_per_s": {"100 °C": {"r²SCAN": -12.0, "PBEsol": -14.2, "RPBE": -10.7, "spread": 3.5}, "400 °C": {"r²SCAN": -0.6, "PBEsol": -1.9, "RPBE": 0.1, "spread": 2.0}}, "in_r²SCAN": {"start's_distance_from_the_void_Å": 1.7, "at_the_start": {"neighbours": {"N": {"count": 3, "shortest_Å": 2.09, "mean_Å": 2.16}, "Si": {"count": 4, "shortest_Å": 2.52, "mean_Å": 2.7}, "W": {"count": 5, "shortest_Å": 2.92, "mean_Å": 3.14}}, "charge_e": 1.27, "volume_Å³": 11.1, "moment_μB": 2.1, "cell's_moment_μB": 2.4, "moment's_size_in_each_method_μB": {"r²SCAN": 2.1, "PBEsol": 1.6, "RPBE": 1.8}, "atoms_near": "N -1.21 0.77 -1.52; N 1.12 -0.46 -1.79; N 0.22 0.88 2.05; Si -1.34 -2.02 0.70; Si 1.86 -0.07 1.72; Si -0.39 -0.27 -2.64; W 2.44 -1.47 -0.61; W -0.05 2.58 -1.62; W 1.00 -2.48 1.49; Si -0.48 -0.46 3.00; W 2.29 1.21 -1.73; N -0.93 3.01 0.06; Si 1.88 2.68 0.39; N -1.35 -1.70 -2.78; W -0.85 -3.14 -1.42"}, "host_atoms_displaced_over_1_Å_at_the_start": {}, "rise_in_the_cell's_pressure_on_insertion_GPa": -0.03, "estimated_change_at_a_relaxed_volume_eV": {"solution_energy": 0.0, "barrier": -0.03}, "at_the_top": {"neighbours": {"N": {"count": 2, "shortest_Å": 1.99, "mean_Å": 2.02}, "Si": {"count": 5, "shortest_Å": 2.35, "mean_Å": 2.84}, "W": {"count": 2, "shortest_Å": 3.13, "mean_Å": 3.28}}, "charge_e": 1.17, "volume_Å³": 13.5, "moment_μB": 2.5, "cell's_moment_μB": 3.0, "moment's_size_in_each_method_μB": {"r²SCAN": 2.5, "PBEsol": 2.3, "RPBE": 2.4}}, "moving_most_across_the_top": "the guest", "at_the_end": {"neighbours": {"N": {"count": 4, "shortest_Å": 2.15, "mean_Å": 2.36}, "Si": {"count": 3, "shortest_Å": 2.34, "mean_Å": 2.59}, "W": {"count": 4, "shortest_Å": 2.51, "mean_Å": 2.79}}, "charge_e": 1.06, "volume_Å³": 10.7, "moment_μB": 1.3, "cell's_moment_μB": 1.3, "moment's_size_in_each_method_μB": {"r²SCAN": 1.3, "PBEsol": 0.9, "RPBE": 1.1}}, "jump_Å": 3.58, "neighbours_left_behind": 10, "other_atoms_that_moved_over_1_Å": [], "band": [[0.0, 0.0], [0.7, 0.09], [1.0, 0.48], [1.5, 0.63], [1.6, 1.23], [2.0, 1.87], [2.5, 1.01], [2.6, 0.84], [3.0, 1.22], [3.4, 1.75], [3.6, 1.73]], "band's_warnings": ["neb_end_point"], "other_bands'_tops_eV": ["1.87", "1.88", "2.10", "2.99 (unfinished)", "2.94 (unfinished)"], "moved_with_spin": true, "rise_in_the_cell's_pressure_from_start_to_top_GPa": 1.03}}, {"cell": 2, "solution_energy_eV": {"r²SCAN": -1.23, "PBEsol": -1.48, "RPBE": -0.95}, "barrier_eV": {"r²SCAN": 1.75, "PBEsol": 1.93, "RPBE": 1.47}, "top_over_the_element_eV": {"r²SCAN": 0.52, "PBEsol": 0.45, "RPBE": 0.52}, "end_over_start_eV": {"r²SCAN": 1.5, "PBEsol": 1.63, "RPBE": 1.25}, "log10_of_the_hop's_rate_per_s": {"100 °C": {"r²SCAN": -10.7, "PBEsol": -13.2, "RPBE": -7.0, "spread": 6.2}, "400 °C": {"r²SCAN": 0.0, "PBEsol": -1.3, "RPBE": 2.1, "spread": 3.4}}, "in_r²SCAN": {"start's_distance_from_the_void_Å": 1.3, "at_the_start": {"neighbours": {"N": {"count": 4, "shortest_Å": 1.98, "mean_Å": 2.11}, "Si": {"count": 1, "shortest_Å": 2.7, "mean_Å": 2.7}, "W": {"count": 7, "shortest_Å": 2.61, "mean_Å": 2.85}}, "charge_e": 1.37, "volume_Å³": 8.7, "moment_μB": 0.0, "atoms_near": "N -1.32 0.70 1.31; N 1.07 1.72 0.54; N 1.14 -0.86 1.63; N -1.56 -0.17 -1.56; W -0.10 -2.41 1.00; W 1.59 -0.96 -1.93; W 0.44 0.83 2.53; Si -1.16 1.54 -1.89; W 1.21 1.93 -1.51; W -0.88 -2.17 -1.64; W 2.68 -1.42 0.39; Si -2.57 1.67 0.66; W -2.62 -1.02 1.72; N -2.26 2.45 -0.86"}, "host_atoms_displaced_over_1_Å_at_the_start": {"N": 1}, "rise_in_the_cell's_pressure_on_insertion_GPa": -0.37, "estimated_change_at_a_relaxed_volume_eV": {"solution_energy": 0.0, "barrier": -0.12}, "at_the_top": {"neighbours": {"N": {"count": 4, "shortest_Å": 1.9, "mean_Å": 2.12}, "Si": {"count": 1, "shortest_Å": 2.97, "mean_Å": 2.97}, "W": {"count": 8, "shortest_Å": 2.42, "mean_Å": 2.96}}, "charge_e": 1.27, "volume_Å³": 9.6, "moment_μB": 0.6, "cell's_moment_μB": 0.6, "moment's_size_in_each_method_μB": {"r²SCAN": 0.6, "PBEsol": 0.0, "RPBE": 0.0}, "atoms_near": "N -0.67 1.49 -0.96; N 2.05 -0.34 0.17; N -0.32 -1.87 0.92; N 0.60 0.08 2.32; W 1.60 1.53 -0.99; W -1.58 -0.55 1.82; W 1.18 -2.38 -0.46; Si 2.28 -0.20 1.89; W -0.95 2.79 0.46; N -3.03 -0.23 0.59; W -0.31 1.15 -2.87; W -0.14 -1.89 -2.57; W 0.02 1.99 2.68; W -1.44 -3.18 -0.08"}, "moving_most_across_the_top": "the guest", "at_the_end": {"neighbours": {"N": {"count": 4, "shortest_Å": 1.91, "mean_Å": 2.01}, "Si": {"count": 1, "shortest_Å": 2.8, "mean_Å": 2.8}, "W": {"count": 7, "shortest_Å": 2.44, "mean_Å": 2.94}}, "charge_e": 1.36, "volume_Å³": 8.9, "moment_μB": 0.0}, "jump_Å": 2.6, "neighbours_left_behind": 7, "other_atoms_that_moved_over_1_Å": ["W 1.1"], "band": [[0.0, 0.0], [0.0, 0.14], [0.1, 0.03], [0.5, 0.47], [1.1, 1.17], [1.8, 1.52], [2.1, 1.73], [2.5, 1.39], [2.6, 1.3], [2.6, 1.46]], "band's_warnings": ["neb_end_point"], "other_bands'_tops_eV": ["3.28", "2.93 (to no well)", "3.58 (unfinished)", "3.89 (unfinished)"], "moved_with_spin": true, "rise_in_the_cell's_pressure_from_start_to_top_GPa": 2.57}}, {"cell": 3, "doubts": ["Some of these results are doubtful; see the notes after them."], "solution_energy_eV": {"r²SCAN": -1.75, "PBEsol": -1.76, "RPBE": -1.25}, "barrier_eV": {"r²SCAN": 1.82, "PBEsol": 1.99, "RPBE": 2.06}, "top_over_the_element_eV": {"r²SCAN": 0.06, "PBEsol": 0.24, "RPBE": 0.81}, "end_over_start_eV": {"r²SCAN": 1.36, "PBEsol": 1.59, "RPBE": 1.37}, "log10_of_the_hop's_rate_per_s": {"100 °C": {"r²SCAN": -11.6, "PBEsol": -14.1, "RPBE": -14.9, "spread": 3.3}, "400 °C": {"r²SCAN": -0.4, "PBEsol": -1.8, "RPBE": -2.3, "spread": 1.9}}, "host_settled_by_eV": {"r²SCAN": 0.81}, "in_r²SCAN": {"start's_distance_from_the_void_Å": 2.8, "at_the_start": {"neighbours": {"N": {"count": 5, "shortest_Å": 1.95, "mean_Å": 2.09}, "Si": {"count": 2, "shortest_Å": 2.96, "mean_Å": 3.01}, "W": {"count": 6, "shortest_Å": 2.67, "mean_Å": 2.98}}, "charge_e": 1.52, "volume_Å³": 9.1, "moment_μB": 1.2, "cell's_moment_μB": 1.2, "moment's_size_in_each_method_μB": {"r²SCAN": 1.2, "PBEsol": 0.0, "RPBE": 0.8}, "atoms_near": "N 1.77 -0.62 0.52; N -1.52 1.08 0.65; N 0.81 -0.99 -1.69; N -0.90 -1.85 0.70; N 1.06 2.00 -0.02; W 0.97 -2.49 -0.10; W -0.26 2.06 1.80; W 1.62 0.08 2.29; Si -0.43 -0.72 -2.84; N -0.56 1.02 -2.81; Si -2.88 0.13 1.06; W -0.70 -1.40 2.77; W 0.71 2.20 -2.18; W -2.08 -2.44 -0.85; Si 2.37 -0.39 -2.36; N 2.61 1.32 -1.89; N -3.37 -0.84 -0.30; Si 2.81 2.16 -0.40"}, "host_atoms_displaced_over_1_Å_at_the_start": {"N": 1, "W": 1}, "rise_in_the_cell's_pressure_on_insertion_GPa": 0.69, "estimated_change_at_a_relaxed_volume_eV": {"solution_energy": -0.03, "barrier": 0.03}, "at_the_top": {"neighbours": {"N": {"count": 6, "shortest_Å": 2.08, "mean_Å": 2.18}, "Si": {"count": 3, "shortest_Å": 2.73, "mean_Å": 2.78}, "W": {"count": 5, "shortest_Å": 2.94, "mean_Å": 3.18}}, "charge_e": 1.63, "volume_Å³": 9.6, "moment_μB": 1.7, "cell's_moment_μB": 1.9, "moment's_size_in_each_method_μB": {"r²SCAN": 1.7, "PBEsol": 1.3, "RPBE": 1.5}}, "moving_most_across_the_top": "W, 3.0 Å from the guest", "at_the_end": {"neighbours": {"N": {"count": 4, "shortest_Å": 1.9, "mean_Å": 2.07}, "Si": {"count": 1, "shortest_Å": 2.58, "mean_Å": 2.58}, "W": {"count": 3, "shortest_Å": 2.83, "mean_Å": 2.99}}, "charge_e": 1.54, "volume_Å³": 10.3, "moment_μB": 1.3, "cell's_moment_μB": 1.5, "moment's_size_in_each_method_μB": {"r²SCAN": 1.3, "PBEsol": 0.9, "RPBE": 1.1}}, "jump_Å": 2.27, "neighbours_left_behind": 9, "other_atoms_that_moved_over_1_Å": ["W 1.6"], "band": [[0.0, 0.0], [0.1, 0.17], [0.6, 0.95], [1.1, 1.47], [1.3, 1.82], [1.4, 1.55], [2.1, 1.26], [2.4, 1.0], [2.3, 1.29]], "band's_warnings": ["neb_end_point"], "other_bands'_tops_eV": ["1.82", "1.88", "1.90", "1.90", "2.79 (unfinished)"], "moved_with_spin": true, "rise_in_the_cell's_pressure_from_start_to_top_GPa": -0.63}, "notes_on_the_results": {"doubts": ["The host settled by 0.8 eV around this guest, so its cell is no longer quite the one that other guests met."]}}, {"cell": 3, "doubts": ["Some of these results are doubtful; see the notes after them."], "solution_energy_eV": {"PBEsol": -1.04, "RPBE": -0.69}, "barrier_eV": {"r²SCAN": 1.61, "PBEsol": 1.51, "RPBE": 1.5}, "top_over_the_element_eV": {"PBEsol": 0.47, "RPBE": 0.81}, "end_over_start_eV": {"r²SCAN": 1.32, "PBEsol": 1.45, "RPBE": 1.14}, "log10_of_the_hop's_rate_per_s": {"100 °C": {"r²SCAN": -8.9, "PBEsol": -7.5, "RPBE": -7.4, "spread": 1.5}, "400 °C": {"r²SCAN": 1.1, "PBEsol": 1.8, "RPBE": 1.9, "spread": 0.8}}, "host_settled_by_eV": {"r²SCAN": 0.65}, "in_r²SCAN": {"start's_distance_from_the_void_Å": 0.3, "at_the_start": {"neighbours": {"N": {"count": 4, "shortest_Å": 2.03, "mean_Å": 2.17}, "Si": {"count": 4, "shortest_Å": 2.54, "mean_Å": 2.69}, "W": {"count": 4, "shortest_Å": 2.61, "mean_Å": 2.74}}, "charge_e": 1.28, "volume_Å³": 9.2, "moment_μB": 1.0, "cell's_moment_μB": 1.0, "moment's_size_in_each_method_μB": {"r²SCAN": 1.0, "PBEsol": 0.6, "RPBE": 0.8}, "atoms_near": "N -0.53 1.87 0.56; N 1.00 0.05 1.85; N -1.20 -1.77 -0.04; N -0.76 1.15 -1.99; Si -2.13 -0.83 1.11; Si 0.01 -2.36 -1.04; W -2.27 1.23 -0.44; Si 0.99 1.25 -2.13; W -0.77 0.90 2.39; W 2.38 -1.12 1.04; W 2.07 -1.16 -1.55; Si 0.87 2.83 0.33; N 1.58 2.64 -1.27; N 1.12 -2.54 1.86; N -2.76 -0.44 -1.87; Si -1.49 -0.02 -3.14; Si 0.65 -1.42 3.15; N 2.06 2.55 1.48"}, "host_atoms_displaced_over_1_Å_at_the_start": {}, "rise_in_the_cell's_pressure_on_insertion_GPa": 0.87, "estimated_change_at_a_relaxed_volume_eV": {"solution_energy": -0.04, "barrier": 0.0}, "at_the_top": {"neighbours": {"N": {"count": 4, "shortest_Å": 1.96, "mean_Å": 2.3}, "Si": {"count": 4, "shortest_Å": 2.49, "mean_Å": 2.78}, "W": {"count": 5, "shortest_Å": 2.52, "mean_Å": 2.92}}, "charge_e": 1.22, "volume_Å³": 10.1, "moment_μB": 1.5, "cell's_moment_μB": 1.6, "moment's_size_in_each_method_μB": {"r²SCAN": 1.5, "PBEsol": 0.8, "RPBE": 1.2}}, "moving_most_across_the_top": "the guest", "at_the_end": {"neighbours": {"N": {"count": 3, "shortest_Å": 2.06, "mean_Å": 2.24}, "Si": {"count": 4, "shortest_Å": 2.45, "mean_Å": 2.7}, "W": {"count": 6, "shortest_Å": 2.38, "mean_Å": 2.84}}, "charge_e": 1.09, "volume_Å³": 9.8, "moment_μB": 0.0}, "jump_Å": 2.85, "neighbours_left_behind": 7, "other_atoms_that_moved_over_1_Å": [], "band": [[0.0, 0.0], [0.2, 0.44], [0.6, 0.89], [1.1, 1.57], [1.6, 1.19], [1.9, 1.14], [2.3, 1.36], [2.7, 1.08], [2.8, 1.11], [2.9, 1.25], [2.9, 1.51]], "band's_warnings": ["neb_end_point"], "other_bands'_tops_eV": ["1.57", "1.57", "2.34 (unfinished)", "2.66 (unfinished)"], "moved_with_spin": true, "rise_in_the_cell's_pressure_from_start_to_top_GPa": -0.04}, "notes_on_the_results": {"doubts": ["The host settled by 0.7 eV around this guest, so its cell is no longer quite the one that other guests met."]}}], "run_times": ["a search for paths on the learned potential PET-MAD-S 1.6 (113 atoms): 2,936 s on 16 vCPUs (Intel Xeon).", "r²SCAN relaxations and elastic bands in our DFT code, for a guest in a void, 27 runs (113 atoms): 21 to 342 s each on one H100.", "searches for saddles and their ends with a learned potential, and not DFT, 12 runs (113 atoms): 38 to 153 s each on one shared H100.", "a search for paths on the learned potential PET-MAD-S 1.6, 5 runs (113 atoms): 1,097 to 2,894 s each on 4 vCPUs (AMD EPYC).", "searches for lower electronic states, and single points in r²SCAN, PBEsol and RPBE, in our DFT code, 11 runs (112 to 113 atoms): 30 to 156 s each on one H100.", "r²SCAN relaxation of an element's crystal in our DFT code (1 atoms): 10 s on 8 vCPUs (AMD EPYC).", "PBEsol relaxation of an element's crystal in our DFT code (1 atoms): 8 s on 8 vCPUs (AMD EPYC).", "RPBE relaxation of an element's crystal in our DFT code (1 atoms): 8 s on 8 vCPUs (AMD EPYC).", "searches for lower electronic states, and single points in r²SCAN, PBEsol and RPBE, in our DFT code, 2 runs (112 atoms): 32 s each on one H200."]}